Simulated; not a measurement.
{"formula": "Ca4OCl6", "space_group": "P6_3mc", "property": "dielectric response", "method": {"name": "r²SCAN perturbation theory, at 0 K", "program": "dft", "known_error": "In our tests against measurements, in r²SCAN, electronic permittivities of main-group and closed-shell compounds were typically 4% too high (65 crystals), and static ones under 20 were 4% off (85, mostly measured at room temperature)."}, "notes": ["The indices and the reflectance, at normal incidence, hold well below the gap and above the vibrations, and the polarisability is by Clausius and Mossotti's relation. A single permittivity is a mean over directions, and the single index and the reflectance follow from the mean electronic permittivity. The principal indices are listed lowest first, and the birefringence is their spread.", "Tensors have x along a and y in the plane of a and b, and a Born tensor is that of the atom at its site's listed position, with a row for each direction of the field. An element's sites are numbered in the structure's order.", "The listed frequencies are harmonic, at Γ and transverse, with each degenerate set given once. Stability away from Γ wasn't calculated.", "The static permittivity is for a cell that keeps its shape, so it leaves out any part from a piezoelectric strain.", "The remaining notes are on the crystal's structure and ground state.", "The gap of a halide in r²SCAN is typically 25 to 35% too narrow, by our tests."], "structure": {"cell": {"a": 9.055, "c": 6.849}, "sites": [["Ca", "2b", "1/3", "2/3", 0], ["Ca", "6c", 0.1985, 0.8015, 0.4267], ["O", "2b", "1/3", "2/3", 0.3209], ["Cl", "6c", 0.1372, 0.8628, 0.0425], ["Cl", "6c", 0.4635, 0.5365, 0.7178]], "relaxed_in": "r²SCAN", "starting_structure": "a calculated one from the Materials Project"}, "values": {"static_permittivity": 9.75, "electronic_permittivity": 3.09, "ionic_permittivity": 6.66, "refractive_index": 1.76, "principal_refractive_indices": [1.755, 1.755, 1.765], "birefringence": 0.01, "reflectance_below_the_gap": 0.076, "electronic_polarisability_Å3_per_formula_unit": 23.8, "static_permittivity_tensor": [[10.3, 0, 0], [0, 10.3, 0], [0, 0, 8.69]], "electronic_permittivity_tensor": [[3.08, 0, 0], [0, 3.08, 0], [0, 0, 3.11]], "born_charges_e": [{"site": "Ca1", "mean": 2.45, "tensor": [[2.26, 0, 0], [0, 2.26, 0], [0, 0, 2.83]]}, {"site": "Ca2", "mean": 2.44, "tensor": [[2.45, 0.02, -0.08], [0.02, 2.47, 0.05], [-0.07, 0.04, 2.41]]}, {"site": "O", "mean": -2.36, "tensor": [[-2.34, 0, 0], [0, -2.34, 0], [0, 0, -2.42]]}, {"site": "Cl1", "mean": -1.22, "tensor": [[-1.13, -0.22, -0.11], [-0.22, -1.38, 0.06], [-0.1, 0.06, -1.16]]}, {"site": "Cl2", "mean": -1.25, "tensor": [[-1.22, 0.08, -0.03], [0.08, -1.14, 0.02], [-0.04, 0.02, -1.39]]}], "infrared_active_frequencies_cm-1": [92, 107, 135, 141, 153, 153, 161, 184, 186, 191, 198, 201, 230, 230, 298, 412, 424], "permittivity_that_each_adds": [0.89, 0.33, 0.42, 0.0, 2.56, 0.09, 0.0, 1.08, 0.01, 0.54, 0.03, 0.02, 0.04, 0.07, 0.0, 0.37, 0.2], "other_optical_frequencies_cm-1": [71, 91, 92, 94, 105, 111, 112, 117, 125, 132, 144, 151, 174, 181, 196, 198, 207, 208, 220, 221, 232, 249, 315, 416, 427], "highest_polar_longitudinal_frequency_cm-1": 476}, "ground_state": {"method": "r²SCAN", "program": "dft", "energy_above_hull_meV_per_atom": 0, "magnetic_order": "none"}, "notes_on_the_results": {"notes": ["Of the 6.66 that the ions add to the mean permittivity, 2.56 comes from the vibration at 153 cm⁻¹ (kinetic energy 54% Cl and 46% Ca), 1.08 from that at 184 cm⁻¹ (57% Cl and 41% Ca) and 0.89 from that at 92 cm⁻¹ (60% Cl and 39% Ca). The polar vibrations' mean frequency, weighted by what each adds and taken over inverse squares, is 143 cm⁻¹.", "The lowest optical vibration's kinetic energy is 64% Ca and 36% Cl, and the highest one's 87% O and 11% Ca."]}, "run_times": {"this_property": ["r²SCAN DFPT Γ-point phonons, permittivity and Born charges with their ground state (22 atoms, 36 k-points, further k-points of its own for the field's response): 64 s on 16 vCPUs (AMD EPYC)."]}}